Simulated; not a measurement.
{"material": "amorphous SiO₂/largely crystalline HfO₂ with an oxide layer of 50% Sc and 50% V", "family": "dipole layers between amorphous silica and largely crystalline hafnia", "design": {"dopant": "Sc", "codopant": "V", "share": 50}, "added_cations_1e14_per_cm2": {"Sc": 3.63, "V": 3.63}, "method": "Learned potentials made this structure. NEP89 quenched the two films, and PET-MAD relaxed them, and then, with every mass set to 25 u, melted the middle of the stack at 5000 K, held it at 3200 K for 4.5 ps, cooled it to 1400 K in 9 ps and then to 100 K, and relaxed it. r²SCAN at 500 eV (PAW, Γ point, dipole correction) then relaxed it for up to 12 steps, towards 0.12 eV/Å. Atoms tagged 0 stayed where the potentials put them, and those tagged 2 moved as one body. The undoped stacks' and crystalline oxides' values were calculated beforehand in the DFT code, with the same PAW files. A threshold shift is the vacuum step of a blank, which is the same stack with a layer of HfO₂, less this stack's.", "check_against_measurements": "This method missed its check: for six elements, differences between mean shifts were 0.32 V off, where 0.25 was allowed and predicting no change gives 0.44. That supports a large change's direction, and not its size. The other quantities are unchecked. Measured with Sc alone, in other stacks: −0.05 V for a whole film of its oxide, with fixed charge taken out (Adachi et al., ECS Transactions 11(4), 157, 2007). No measured shift was compared for V.", "limits": "There is no silicon channel, gate metal or fixed charge, and the layer was put at the interface by hand. The potentials have no explicit long-range electrostatics. PET-MAD's energies favour large dipoles more than r²SCAN's do, so it probably exaggerates differences between layers. The slab's free faces can set its gap. The melt's height is fixed by an assumed volume for each oxide, which the added thickness mostly repeats.", "note": "This is one small glass. Its step scatters from glass to glass by 0.6 to 1.2 V, depending on the layer, so only the mean of many is a prediction. A state's shares are as the DFT code divides it among the atoms, and another division would give other shares.", "zero_of_the_shifts": "The blank only adds HfO₂ to HfO₂, which should shift nothing, yet its vacuum step lies 0.26 ± 0.05 V from that of the stack with no layer, for an unknown cause. So the zero of these shifts is unsure by about that much, and those from the blank were mostly more negative than the measured ones. This layer's mean shift is negative from the blank and positive from the stack with no layer, so the calculation doesn't show which way it moves a threshold.", "threshold_shift_of_all_cells_V": {"mean": -0.174, "standard_error": 0.071, "cells": 126, "mean_from_the_stack_with_no_layer": 0.092}, "r2SCAN": {"vacuum_step_hafnia_less_silica_eV": -0.979, "slab_gap_eV": 1.787, "highest_filled_state_shares": {"O": 0.94, "Si": 0.0, "Hf": 0.05, "V": 0.0, "Sc": 0.0}, "lowest_empty_state_shares": {"O": 0.26, "Si": 0.01, "Hf": 0.01, "V": 0.7, "Sc": 0.01}, "threshold_shift_V": -1.406, "largest_force_left_eV_per_angstrom": 0.095, "dopants": {"Sc": {"effective_coordination_number": 4.51, "oxygen_bond_angstrom": 2.039, "share_of_its_oxygens_on_Si": 0.25, "share_of_its_oxygens_on_Hf": 0.5}, "V": {"effective_coordination_number": 4.12, "oxygen_bond_angstrom": 1.733, "share_of_its_oxygens_on_Si": 0.29, "share_of_its_oxygens_on_Hf": 0.47}}, "Si_O_Si_bridges": 44, "oxygens_on_one_Si": 8, "O_O_bonds": 0}, "structure_from_the_learned_potentials": {"cell_angstrom": [10.5, 10.5, 29.0], "elements": "O Si Si Si O O O Si O O O Si Si O Si O Si Si Si O Si O O Si O O O Si Si O O O O O Si O O Si O O Si O O O O Si O O Si O O O O Si O Si O O O Si Si O O Si O O O O O O O O Hf O O Hf O O O O Hf O O Hf Hf O Hf O O O Hf O Hf O O O O O Hf O Hf O O O Hf O O Hf O O Hf Hf O O Hf O O O O Hf Hf O O O O Hf O Hf O O Hf O O O Hf O O O Hf O Hf O O Hf O V O V Sc O O O O V O O O O O O O O Sc O Sc O V Sc", "tags": "111000111110010001101110010110011100010110000011001010110000011100100001212122111212211222111112212121112212111121222211221111222212112222221121111111111111111111111111", "positions_angstrom": [[2.04, 4.28, 11.775], [3.557, 4.375, 11.161], [6.529, 7.156, 9.031], [1.159, 3.825, 5.808], [6.919, 7.622, 5.824], [6.469, 1.469, 6.045], [10.169, 4.109, 9.702], [9.238, 3.515, 10.886], [9.619, 9.474, 12.466], [7.742, 10.164, 10.73], [4.75, 8.014, 12.668], [8.874, 3.632, 6.133], [10.361, 4.846, 8.309], [4.016, 0.483, 11.07], [3.841, 4.795, 5.612], [1.033, 4.197, 7.395], [7.846, 0.888, 6.722], [8.296, 0.903, 9.827], [3.252, 9.906, 10.053], [4.77, 3.497, 5.213], [7.508, 5.974, 11.599], [1.704, 10.284, 10.287], [9.44, 1.908, 15.476], [8.081, 8.376, 6.707], [1.217, 0.791, 8.044], [8.61, 4.779, 11.682], [1.856, 8.238, 7.225], [3.807, 1.608, 12.249], [0.54, 10.455, 9.209], [8.982, 2.022, 6.427], [10.392, 9.069, 8.677], [7.106, 5.937, 9.977], [5.632, 7.914, 10.146], [9.952, 7.892, 17.289], [2.26, 1.358, 6.942], [3.602, 4.779, 7.211], [3.718, 9.927, 8.435], [8.104, 9.145, 11.948], [2.317, 4.683, 5.019], [9.894, 0.821, 9.869], [4.756, 2.234, 14.962], [7.567, 8.204, 8.267], [1.594, 2.268, 5.793], [10.159, 4.002, 5.182], [4.715, 6.122, 5.29], [6.066, 3.047, 6.096], [4.06, 5.901, 11.292], [8.092, 2.431, 10.412], [0.318, 7.854, 7.701], [0.245, 6.421, 8.474], [3.24, 8.369, 10.566], [8.157, 9.908, 6.166], [2.184, 1.766, 12.67], [4.162, 3.597, 8.153], [10.321, 2.77, 11.832], [4.45, 7.496, 11.199], [7.372, 3.883, 5.572], [3.384, 2.216, 7.754], [7.768, 0.681, 8.308], [3.17, 9.232, 7.059], [5.41, 7.195, 6.3], [3.744, 4.017, 9.614], [8.045, 7.528, 11.742], [1.199, 3.139, 12.578], [5.585, 6.609, 7.815], [2.811, 0.039, 6.165], [4.315, 3.099, 11.843], [9.612, 7.793, 6.58], [8.996, 4.578, 7.456], [4.389, 8.449, 6.368], [5.712, 3.369, 7.668], [6.455, 5.609, 12.81], [4.265, 0.051, 23.552], [9.526, 5.372, 19.852], [5.737, 0.052, 22.167], [3.27, 10.475, 19.903], [2.972, 8.808, 23.924], [8.257, 7.05, 21.973], [4.618, 1.258, 13.627], [4.512, 5.237, 19.82], [0.59, 1.768, 18.781], [8.26, 3.551, 21.974], [1.858, 8.76, 20.346], [4.265, 3.551, 23.555], [6.849, 5.304, 22.459], [4.328, 8.848, 19.752], [8.557, 7.089, 16.205], [5.732, 7.052, 22.165], [0.166, 1.801, 23.975], [0.165, 8.802, 23.977], [6.069, 1.828, 18.268], [1.765, 4.821, 16.222], [8.552, 3.645, 19.78], [6.92, 3.623, 18.344], [1.937, 7.149, 18.346], [3.012, 0.052, 21.966], [5.413, 8.8, 23.98], [4.084, 4.046, 17.396], [9.517, 3.551, 23.555], [1.68, 8.704, 13.269], [1.598, 5.306, 22.453], [9.682, 3.198, 18.096], [1.919, 0.019, 18.425], [9.611, 1.78, 20.162], [1.602, 1.803, 22.452], [0.481, 7.055, 22.162], [7.024, 5.42, 20.233], [6.852, 1.801, 22.46], [1.928, 1.823, 20.378], [9.839, 7.582, 14.484], [2.921, 6.539, 16.686], [8.442, 7.048, 19.88], [5.737, 3.552, 22.168], [7.422, 0.405, 18.008], [1.601, 8.804, 22.45], [0.486, 0.053, 22.161], [0.163, 5.303, 23.978], [5.41, 5.303, 23.981], [0.101, 10.144, 15.055], [3.19, 3.731, 19.975], [9.515, 7.052, 23.555], [8.263, 0.045, 21.974], [2.052, 5.299, 20.401], [9.696, 8.718, 19.893], [7.484, 6.816, 18.025], [8.375, 10.497, 19.843], [3.01, 3.554, 21.971], [9.52, 0.049, 23.554], [8.223, 5.304, 23.928], [8.226, 1.804, 23.93], [0.679, 8.831, 18.565], [2.97, 5.308, 23.924], [4.331, 1.683, 19.259], [5.189, 3.719, 14.377], [6.85, 8.802, 22.458], [3.005, 7.061, 21.969], [0.484, 3.554, 22.162], [2.973, 1.805, 23.923], [4.262, 7.054, 23.553], [5.413, 1.801, 23.981], [3.323, 7.1, 19.845], [7.227, 8.839, 20.345], [8.223, 8.801, 23.931], [5.971, 5.467, 18.352], [2.404, 8.111, 15.809], [6.553, 8.876, 14.625], [7.028, 1.703, 20.226], [5.668, 5.412, 14.541], [1.019, 1.474, 14.884], [5.634, 1.77, 16.223], [0.805, 3.337, 14.125], [5.011, 9.284, 15.109], [1.9, 3.436, 18.479], [2.595, 3.456, 16.824], [1.164, 2.148, 16.704], [6.228, 5.267, 16.1], [6.835, 7.21, 14.734], [7.058, 9.595, 13.116], [3.178, 2.341, 15.438], [9.941, 0.104, 18.16], [7.777, 9.273, 15.772], [9.034, 5.272, 15.901], [3.481, 8.275, 14.155], [4.158, 6.262, 14.815], [8.878, 0.327, 16.468], [4.482, 6.808, 17.874], [0.099, 8.903, 13.831], [10.058, 3.698, 16.163]]}, "structure_after_r2SCAN": {"cell_angstrom": [10.5, 10.5, 29.0], "elements": "O Si Si Si O O O Si O O O Si Si O Si O Si Si Si O Si O O Si O O O Si Si O O O O O Si O O Si O O Si O O O O Si O O Si O O O O Si O Si O O O Si Si O O Si O O O O O O O O Hf O O Hf O O O O Hf O O Hf Hf O Hf O O O Hf O Hf O O O O O Hf O Hf O O O Hf O O Hf O O Hf Hf O O Hf O O O O Hf Hf O O O O Hf O Hf O O Hf O O O Hf O O O Hf O Hf O O Hf O V O V Sc O O O O V O O O O O O O O Sc O Sc O V Sc", "tags": "111000111110010001101110010110011100010110000011001010110000011100100001212122111212211222111112212121112212111121222211221111222212112222221121111111111111111111111111", "positions_angstrom": [[2.152, 4.315, 11.734], [3.672, 4.415, 11.148], [6.577, 7.126, 9.002], [1.159, 3.825, 5.808], [6.919, 7.622, 5.824], [6.469, 1.469, 6.045], [10.235, 4.053, 9.673], [9.341, 3.481, 10.89], [9.886, 9.454, 12.268], [7.839, 10.14, 10.689], [4.978, 8.063, 12.615], [8.874, 3.632, 6.133], [10.361, 4.846, 8.309], [4.088, 0.513, 11.0], [3.841, 4.795, 5.612], [1.033, 4.197, 7.395], [7.846, 0.888, 6.722], [8.344, 0.908, 9.811], [3.295, 9.902, 10.049], [4.77, 3.497, 5.213], [7.679, 5.988, 11.513], [1.738, 10.245, 10.284], [9.808, 1.881, 15.379], [8.081, 8.376, 6.707], [1.217, 0.791, 8.044], [8.762, 4.785, 11.648], [1.856, 8.238, 7.225], [3.969, 1.633, 12.187], [0.57, 10.442, 9.213], [8.982, 2.022, 6.427], [10.392, 9.069, 8.677], [7.226, 5.919, 9.91], [5.733, 7.9, 10.124], [10.376, 7.97, 17.113], [2.26, 1.358, 6.942], [3.602, 4.779, 7.211], [3.718, 9.927, 8.435], [8.334, 9.132, 11.864], [2.317, 4.683, 5.019], [9.942, 0.849, 9.844], [5.087, 2.243, 14.836], [7.567, 8.204, 8.267], [1.594, 2.268, 5.793], [10.159, 4.002, 5.182], [4.715, 6.122, 5.29], [6.066, 3.047, 6.096], [4.18, 5.929, 11.295], [8.158, 2.42, 10.45], [0.318, 7.854, 7.701], [0.245, 6.421, 8.474], [3.345, 8.377, 10.572], [8.157, 9.908, 6.166], [2.348, 1.792, 12.631], [4.162, 3.597, 8.153], [10.449, 2.769, 11.84], [4.571, 7.518, 11.188], [7.372, 3.883, 5.572], [3.384, 2.216, 7.754], [7.768, 0.681, 8.308], [3.17, 9.232, 7.059], [5.41, 7.195, 6.3], [3.789, 4.051, 9.605], [8.246, 7.527, 11.632], [1.345, 3.166, 12.537], [5.585, 6.609, 7.815], [2.811, 0.039, 6.165], [4.446, 3.135, 11.798], [9.612, 7.793, 6.58], [8.996, 4.578, 7.456], [4.389, 8.449, 6.368], [5.712, 3.369, 7.668], [6.618, 5.657, 12.711], [4.77, 0.096, 23.394], [9.993, 5.411, 19.674], [6.242, 0.097, 22.009], [3.724, 10.514, 19.736], [3.478, 8.853, 23.766], [8.762, 7.095, 21.814], [4.859, 1.254, 13.506], [4.984, 5.278, 19.704], [1.017, 1.791, 18.663], [8.766, 3.596, 21.815], [2.338, 8.816, 20.186], [4.77, 3.596, 23.396], [7.354, 5.349, 22.3], [4.796, 8.898, 19.568], [8.965, 7.119, 16.087], [6.237, 7.097, 22.006], [0.671, 1.846, 23.817], [0.671, 8.847, 23.819], [6.514, 1.868, 18.11], [2.142, 4.843, 16.095], [8.995, 3.696, 19.632], [7.34, 3.67, 18.192], [2.349, 7.158, 18.247], [3.517, 0.097, 21.808], [5.918, 8.845, 23.822], [4.448, 4.038, 17.292], [10.022, 3.596, 23.397], [2.023, 8.745, 13.138], [2.104, 5.35, 22.294], [10.083, 3.212, 17.97], [2.362, 0.056, 18.256], [10.072, 1.818, 20.048], [2.107, 1.848, 22.293], [0.986, 7.099, 22.004], [7.506, 5.463, 20.086], [7.357, 1.846, 22.302], [2.409, 1.854, 20.219], [10.189, 7.601, 14.304], [3.287, 6.539, 16.595], [8.925, 7.089, 19.725], [6.242, 3.597, 22.009], [7.855, 0.44, 17.858], [2.106, 8.849, 22.292], [0.991, 0.098, 22.003], [0.669, 5.348, 23.819], [5.916, 5.348, 23.822], [0.422, 10.145, 14.859], [3.638, 3.78, 19.807], [10.02, 7.097, 23.396], [8.768, 0.09, 21.816], [2.518, 5.336, 20.235], [10.178, 8.744, 19.746], [7.918, 6.86, 17.884], [8.833, 10.537, 19.688], [3.515, 3.599, 21.812], [10.025, 0.094, 23.395], [8.728, 5.349, 23.77], [8.731, 1.849, 23.771], [1.144, 8.866, 18.409], [3.475, 5.352, 23.765], [4.791, 1.707, 19.089], [5.493, 3.732, 14.259], [7.356, 8.847, 22.299], [3.51, 7.106, 21.81], [0.99, 3.599, 22.004], [3.478, 1.849, 23.765], [4.767, 7.098, 23.394], [5.919, 1.846, 23.822], [3.794, 7.15, 19.7], [7.708, 8.886, 20.181], [8.728, 8.846, 23.772], [6.419, 5.51, 18.237], [2.725, 8.129, 15.756], [6.88, 8.848, 14.603], [7.49, 1.752, 20.058], [5.974, 5.424, 14.462], [1.326, 1.481, 14.781], [6.012, 1.774, 16.056], [1.047, 3.388, 14.092], [5.35, 9.283, 15.104], [2.276, 3.474, 18.356], [2.955, 3.469, 16.705], [1.532, 2.176, 16.588], [6.579, 5.262, 16.002], [7.18, 7.182, 14.635], [7.376, 9.577, 13.104], [3.517, 2.354, 15.328], [10.373, 0.132, 18.037], [8.134, 9.234, 15.714], [9.432, 5.307, 15.781], [3.784, 8.363, 14.13], [4.489, 6.294, 14.742], [9.287, 0.282, 16.357], [4.884, 6.807, 17.734], [0.416, 8.92, 13.627], [10.41, 3.702, 16.041]]}, "run_times": ["melt and quench of 2 cells with the learned potential PET-MAD, 64 runs (168 atoms): 1,994 to 5,073 s each on 4 vCPUs (AMD EPYC, Intel Xeon).", "r²SCAN relaxation, 128 runs (168 atoms): 128 to 999 s each on 16 vCPUs (AMD EPYC, Intel Xeon).", "HSE06 single point, 4 runs (168 atoms): 721 to 1,553 s each on 16 vCPUs (AMD EPYC, Intel Xeon)."]}